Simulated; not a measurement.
{"formula": "Ba3SrBi2O9", "space_group": "P-3m1", "property": "refractive index and optical absorption", "method": {"name": "r²SCAN by independent particles, moved to HSE06's gap, without excitons, local fields, phonons or spin–orbit coupling", "program": "dft", "known_error": "In our tests on 54 crystals with direct gaps over 1.2 eV, it missed the refractive index measured below the gap by 3% on average, while Abbe numbers were about a quarter too high, and absorption near the edge was often only half the measured."}, "notes": ["If p, d or f levels of Bi form a band edge, spin–orbit coupling mixes them, which can brighten a weak or forbidden transition, though not one that parity forbids, and can shrink the spread between polarisations.", "The onsets share the error of HSE06's gap. In our tests on 150 semiconductors to which it gave 1 to 4 eV, HSE06 missed the measured gap by 0.3 eV on average, and was up to about 1 eV too narrow in ionic ones."], "caution": "Some of these results are doubtful; see the notes after them.", "structure": {"cell": {"a": 6.138, "c": 7.64}, "sites": [["Ba", "1a", 0, 0, 0], ["Ba", "2d", "1/3", "2/3", 0.3271], ["Sr", "1b", 0, 0, 0.5], ["Bi", "2d", "1/3", "2/3", 0.8348], ["O", "3e", 0.5, 0, 0], ["O", "6i", 0.1734, 0.8266, 0.6898]], "relaxed_in": "r²SCAN", "starting_structure": "a calculated one from the Alexandria database"}, "values": {"refractive_index_at_long_wavelengths": 2.15, "electronic_permittivity": 4.62, "refractive_index_at_589_nm": 2.38, "refractive_index_at_589_nm_by_polarisation": {"across c": 2.35, "along c": 2.45}, "birefringence_at_long_wavelengths": 0.013, "birefringence_at_589_nm": 0.095, "abbe_number": null, "onset_of_direct_absorption_at_1_per_μm_eV": 2.02, "onset_above_band_gap_eV": 0.53, "onset_of_direct_absorption_at_10_per_μm_eV": 2.89, "direct_absorption_at_589_nm_per_μm": 1.6, "efficiency_of_an_ideal_solar_cell_0.5_μm_thick_by_direct_absorption_percent": 16.1}, "ground_state": {"method": "r²SCAN", "program": "dft", "energy_above_hull_meV_per_atom": 13, "magnetic_order": "none"}, "notes_on_the_results": {"notes": ["Every transition is moved up by 0.71 eV, which makes the least direct gap 1.53 eV, as in HSE06. The band gap in HSE06 is 1.49 eV, and without phonons nothing is absorbed between the two.", "The transition across r²SCAN's least direct gap, at Γ, is forbidden or nearly so: its Kane energy 2|p|²/m is under 0.01 eV. The first transition at that point whose mean Kane energy is 1 eV or more lies 0.45 eV higher.", "Direct absorption that is under 1 per μm, but can still matter in a thick piece, begins at the least direct gap of 1.53 eV.", "Some polarisation reaches 1 per μm at 1.99 eV, and at 2.19 eV all of them do, a spread of 0.20 eV. By axis, it is first reached at 2.19 eV across c and 1.99 eV along c.", "Up to 9 eV, the mean ε₂, smoothed, has peaks of 2.6 at 3.9 eV, 2.0 at 5.6 eV and 5.2 at 7.8 eV.", "Light of 589 nm lies above the direct gap, so the index there is the real part of a complex one, which we haven't tested and which can change fast with the wavelength. The mean index rises by 0.0841 from 656 to 486 nm, for an Abbe number of 16.5, which doesn't count, since the crystal absorbs at or near those wavelengths.", "Sunlight (AM1.5G) offers 29.2 mA/cm² above the band gap of 1.49 eV, of which a film 500 nm thick on a mirror, with no reflection at its front, absorbs 14.8. With only the radiative loss of a perfect absorber with that gap, a film's efficiency would be 16.1%.", "Spin–orbit coupling, which is left out, narrows the least direct gap by 0.06 eV, and may move the onsets by as much.", "The remaining notes are on the crystal's structure and ground state.", "The crystal lies 13 meV per atom above another structure of this formula, one from our own calculations in space group C2.", "At its size, the gap in r²SCAN is typically 20 to 40% too narrow, by our tests, and can be under half the real one."]}, "run_times": {"this_property": ["HSE06 single point with band energies (15 atoms, 72 k-points, bands at 1 k-point): 37 s on 16 vCPUs (AMD EPYC).", "r²SCAN single point with independent-particle optics, 2 runs (15 atoms, 144 k-points): 23 s (1 k-point for the optics, 41 empty bands) and 22 min (71 empty bands) on 4 vCPUs (AMD EPYC).", "Together these used 99 vCPU-minutes."]}}